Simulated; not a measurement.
{"formula": "La4ScAg3", "space_group": "Pmmm", "property": "relaxed structure and formation energy", "method": {"name": "r²SCAN", "program": "dft", "known_error": "On alloys and other crystals with few anions or none in our tests, it missed measured formation enthalpies by 0.05 eV per atom and volumes by 1.5% on average. Its competing phases and elements may have used any of our builds. Put on one zero, their energies agreed within 0.13 meV per atom in nine of ten, but about one magnetic run in fifty ended in another state."}, "notes": ["A learned potential took the relaxation's first steps, and DFT finished it. No distortion of lower symmetry was looked for, except any that an order of spins or orbitals brings, so the crystal may be unstable against one.", "The hull is built from a list of measured and predicted phases of these elements, in the same method. Most of those were relaxed by a learned potential and then loosely by DFT, which in a few left the potential's cell as it was.", "In our tests the cohesive energies of 22 transition metals missed by 0.4 eV per atom on average, and a compound carries its elements' errors in proportion.", "The states at the Fermi level are averaged over about 0.1 eV.", "A label such as La1 counts that element's sites, in the structure's order.", "The formation energy is relative to double hcp La, hcp Sc (ferromagnetic in r²SCAN, unlike the real metal; the moments lower that metal by about 40 meV per Sc atom) and fcc Ag.", "Our list of phases has no other structure of this formula, so none was compared."], "caution": "Some of these results are doubtful; see the notes after them.", "structure": {"cell": {"a": 3.712, "b": 5.507, "c": 11.132}, "sites": [["La", "1a", 0, 0, 0], ["La", "1c", 0, 0, 0.5], ["La", "2r", 0, 0.5, 0.2612], ["Sc", "1f", 0.5, 0.5, 0], ["Ag", "1h", 0.5, 0.5, 0.5], ["Ag", "2s", 0.5, 0, 0.236]], "relaxed_in": "r²SCAN", "before_relaxation": {"source": "a calculated one from the Alexandria database", "space_group": "Pmmm", "cell": {"a": 3.727, "b": 5.517, "c": 11.112}, "sites": [["La", "1a", 0, 0, 0], ["La", "1c", 0, 0, 0.5], ["La", "2r", 0, 0.5, 0.2597], ["Sc", "1f", 0.5, 0.5, 0], ["Ag", "1h", 0.5, 0.5, 0.5], ["Ag", "2s", 0.5, 0, 0.2391]]}}, "values": {"formation_energy_eV_per_atom": -0.15, "energy_above_hull_meV_per_atom": 56, "cohesive_energy_eV_per_atom": 3.69, "band_gap_eV": 0.0, "states_at_fermi_level_per_eV_per_atom": 0.95, "unenhanced_sommerfeld_coefficient_mJ_per_K2_per_mol_of_atoms": 2.24, "density_g_per_cm3": 6.74, "volume_Å3_per_atom": 28.45, "magnetic_order": "ferromagnetic", "kind_of_order_is_decided_in_this_method": true, "net_moment_μB_per_formula_unit": 0.34, "dimensions_of_bonding": 3, "is_polar": false, "nearest_neighbours_Å": {"La–Ag": 3.22, "La–Sc": 3.32}, "neighbours": {"La1": "4 Ag at 3.22 Å, 4 Sc at 3.32 Å and 6 La (2 at 3.71 and 4 at 4.00 Å)", "La2": "8 Ag (4 at 3.32 and 4 at 3.48 Å) and 6 La (2 at 3.71 and 4 at 3.83 Å)", "La3": "6 Ag (2 at 3.24 and 4 at 3.33 Å), 2 Sc at 3.45 Å and 6 La (2 at 3.71, 2 at 3.83 and 2 at 4.00 Å)", "Sc": "8 La (4 at 3.32 and 4 at 3.45 Å), 2 Sc at 3.71 Å and 4 Ag at 3.81 Å", "Ag1": "8 La (4 at 3.24 and 4 at 3.32 Å) and 2 Ag at 3.71 Å", "Ag2": "8 La (2 at 3.22, 4 at 3.33 and 2 at 3.48 Å), 2 Ag at 3.71 Å and 2 Sc at 3.81 Å"}, "lowest_mixture_of_other_formulas": [{"formula": "La2Ag", "space_group": "Pnma", "share_of_atoms": 0.562, "formation_energy_eV_per_atom": -0.181, "structure_is_by_analogy": true}, {"formula": "LaAg", "space_group": "Pnma", "share_of_atoms": 0.25, "formation_energy_eV_per_atom": -0.268, "structure_is_by_analogy": true}, {"formula": "Sc2Ag", "space_group": "Fd-3m", "share_of_atoms": 0.188, "formation_energy_eV_per_atom": -0.195, "structure_is_from": "Alexandria"}], "energy_above_that_mixture_meV_per_atom": 56}, "notes_on_the_results": {"notes": ["DFT often gives a metal weak moments that the real one lacks, so this one's may not be real."]}, "run_times": {"relaxation_and_ground_state": ["The learned potential PET-MAD, first guess at the structure, which DFT may not use (8 atoms): 14 s on 4 vCPUs (AMD EPYC).", "r²SCAN single point, 9 runs (8 atoms): from 13 s (140 k-points, light settings) to 50 s (140 k-points, spin-polarised, light settings) on 4 vCPUs (AMD EPYC), summing to 4.3 min.", "r²SCAN single point, 3 runs (spin-polarised): from 23 s (8 atoms, 420 k-points) to 46 s (16 atoms, 80 k-points, light settings) on 16 vCPUs (AMD EPYC), summing to 99 s.", "r²SCAN relaxation, 2 runs (8 atoms): 14 s (420 k-points, 4 steps) and 21 s (180 k-points, spin-polarised, 5 steps) on 16 vCPUs (AMD EPYC).", "r²SCAN single point with band energies (8 atoms, 420 k-points, bands at 195 k-points, spin-polarised): 41 s on 16 vCPUs (AMD EPYC).", "Together these used 65 vCPU-minutes."]}}